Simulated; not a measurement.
{"material": "amorphous Zn₄₃Al₃₃Sn₂₄ oxide", "family": "amorphous oxide semiconductors", "design": {"base": "Zn", "second": "Al", "second_percent": 33, "third": "Sn", "third_percent": 24, "fourth": null, "fourth_percent": 0}, "nominal_atomic_percent": {"Al": 13.72, "O": 58.42, "Sn": 9.98, "Zn": 17.88}, "method": "One cell of this glass, which learned potentials quenched from the melt and DFT then relaxed. One cell's values scatter about the glass's. Springs kept the hot anions from pairing. So fast a quench leaves more disorder than a real glass has, and the composition may really crystallise or unmix. VASP then calculated the cells in r²SCAN+rVV10 at one k-point, without spin. A cell counts as relaxed if no force is over 0.15 eV/Å. A learned potential proposes how the ions follow a strain or a field, and directions in which it slides are pinned. That can leave one cell's modulus a fifth too high. The moduli are Voigt's averages, an upper bound. Neighbours are counted within 1.32 times the cation's usual distance to its three nearest anions, and their means are over the cations. The mean bond length averages each kind of bond's median. The formation energy is from the elements' crystals and molecules, whose runs had their own cutoff and k-meshes, with no correction. The electrons' responses are plain r²SCAN's. The spectrum is of independent electrons on a finer mesh, with the empty bands raised by HSE06's shift. Tauc's line is fitted where α is 30,000 to 200,000 per cm, and no gap is given where it ends well below the cells' lowest transitions. The index is at 633 nm, from ε∞ in a finite field, with that spectrum's dispersion.", "check_against_measurements": {"summary": "Against measurements on dense films and bulk glasses of oxides and oxynitrides, this method's mean error, and its root-mean-square error in a change, were: density 1% low and 5% (45 cases); Young's modulus 18% low and 21% (29 cases); index 1% high and 3% (34 cases); dielectric constant κ 3% low and 37% (76 cases); Tauc gap 13% low and 23% (31 cases, and 1 with no value). Over amorphous materials of all sorts, they were 1% high and 2% for 50 bond lengths, and 1% high and 13% for 53 coordination numbers. No formation energy or thermal conductivity was compared.", "properties": {"density": {"bar": "met", "least_change_taken_as_resolved": "12%"}, "Young's modulus": {"bar": "missed, with an error in a change of 21% (23% among films), against a bar of 11% and 64% for predicting no change", "least_change_taken_as_resolved": "26%"}, "refractive index": {"bar": "missed, with an error in a change of 4.1% among films, against a bar of 3.5% and 19% for predicting no change", "least_change_taken_as_resolved": "7%"}, "dielectric constant κ": {"bar": "missed, with an error in a change of 37% (45% among films), against a bar of 15% and 90% for predicting no change", "least_change_taken_as_resolved": "57%"}, "mean bond length": {"bar": "missed, with an error in a change of 2.7% among films, against a bar of 2% and 22% for predicting no change", "least_change_taken_as_resolved": "4%"}, "mean coordination number": {"bar": "missed, with an error in a change of 13% (15% among films), against a bar of 10% and 69% for predicting no change", "least_change_taken_as_resolved": "17%"}}}, "atoms_in_the_cell": {"Al": 14, "O": 59, "Sn": 10, "Zn": 18}, "density_g_per_cm3": 5.072, "youngs_modulus_gpa": 101.595, "mean_coordination": 4.571, "mean_bond_length_angstrom": 1.935, "formation_energy_ev_per_atom": -2.187, "static_dielectric_constant": 11.877, "refractive_index": 1.91, "bulk_modulus_gpa": 88.839, "shear_modulus_gpa": 38.795, "electronic_dielectric_constant": 3.514, "hse06_gap_between_levels_at_gamma_ev": 2.867, "failures": [], "structure_from_the_learned_potential": {"cubic_cell_side_angstrom": 10.671, "positions_angstrom": {"Al": [[4.981, 1.82, 8.981], [9.863, 4.654, 3.741], [6.982, 10.288, 10.428], [4.295, 5.809, 4.593], [1.781, 7.681, 4.263], [10.043, 9.871, 3.698], [9.968, 9.729, 10.107], [3.111, 9.858, 6.324], [8.689, 2.385, 2.384], [0.479, 5.624, 6.632], [10.362, 2.984, 7.34], [7.464, 2.763, 7.713], [5.632, 3.702, 5.444], [3.329, 6.529, 6.956]], "O": [[5.408, 2.171, 4.674], [3.363, 4.917, 3.272], [6.145, 1.615, 7.723], [8.457, 8.869, 3.602], [1.663, 10.524, 7.348], [2.693, 6.545, 5.22], [7.136, 1.595, 1.894], [2.568, 5.176, 0.345], [5.12, 10.366, 3.394], [4.291, 6.328, 8.599], [0.463, 10.096, 2.37], [7.392, 6.313, 8.883], [3.161, 0.864, 5.428], [3.422, 10.346, 9.647], [0.392, 4.676, 2.417], [0.37, 5.111, 4.94], [5.027, 6.717, 6.129], [7.341, 0.19, 5.099], [4.059, 4.36, 5.889], [0.088, 8.107, 3.98], [9.07, 0.677, 3.128], [2.637, 9.113, 4.777], [7.719, 7.861, 6.337], [4.852, 9.853, 6.616], [2.919, 0.025, 2.057], [9.142, 3.096, 3.941], [7.03, 9.595, 1.387], [8.624, 0.171, 10.1], [7.699, 3.952, 1.794], [1.742, 7.944, 10.267], [8.61, 5.94, 3.798], [9.982, 8.38, 0.578], [10.107, 2.379, 1.182], [7.479, 6.766, 1.214], [2.003, 5.399, 7.49], [3.337, 2.177, 8.35], [8.89, 2.148, 6.891], [6.684, 8.908, 9.381], [2.922, 8.242, 7.449], [10.344, 5.282, 10.229], [2.369, 7.597, 2.537], [6.694, 4.064, 6.806], [4.468, 7.624, 0.368], [5.341, 5.045, 1.279], [5.946, 4.937, 4.243], [10.534, 7.307, 6.467], [1.813, 2.114, 3.398], [0.249, 2.243, 8.847], [1.051, 2.789, 6.27], [1.956, 2.385, 0.281], [9.915, 8.756, 8.629], [10.413, 10.506, 5.339], [5.204, 3.368, 9.855], [5.722, 0.871, 10.331], [8.047, 3.187, 9.32], [4.926, 7.056, 3.234], [0.723, 0.048, 10.444], [4.388, 2.193, 1.842], [9.932, 4.683, 7.488]], "Sn": [[5.976, 3.06, 1.038], [3.672, 6.195, 1.742], [9.121, 7.461, 4.999], [3.461, 8.279, 9.393], [7.103, 10.59, 3.135], [1.856, 0.99, 9.04], [1.176, 1.11, 1.663], [3.847, 1.342, 3.595], [0.846, 4.085, 0.59], [6.829, 5.626, 2.637]], "Zn": [[1.228, 8.638, 1.352], [5.918, 8.44, 6.173], [3.989, 8.845, 3.288], [8.473, 8.264, 1.702], [8.08, 8.103, 8.268], [0.102, 7.086, 9.867], [2.717, 3.507, 6.935], [0.191, 9.266, 6.97], [8.9, 1.372, 5.147], [6.34, 7.223, 10.399], [4.192, 0.38, 0.732], [1.766, 4.103, 3.848], [6.131, 5.807, 7.511], [3.948, 4.803, 9.712], [5.757, 0.746, 6.021], [8.767, 4.983, 9.121], [1.243, 1.116, 5.357], [9.341, 1.96, 10.02]]}}, "structure_relaxed_by_dft": {"cubic_cell_side_angstrom": 10.646, "positions_angstrom": {"Al": [[4.948, 1.799, 8.949], [9.825, 4.65, 3.734], [6.95, 10.253, 10.393], [4.288, 5.788, 4.579], [1.769, 7.666, 4.255], [10.024, 9.841, 3.694], [9.95, 9.689, 10.088], [3.095, 9.847, 6.311], [8.68, 2.375, 2.397], [0.472, 5.619, 6.626], [10.336, 2.982, 7.325], [7.435, 2.756, 7.724], [5.642, 3.687, 5.425], [3.317, 6.538, 6.942]], "O": [[5.432, 2.16, 4.642], [3.351, 4.905, 3.253], [6.127, 1.601, 7.706], [8.427, 8.847, 3.591], [1.657, 10.526, 7.331], [2.69, 6.531, 5.206], [7.133, 1.591, 1.896], [2.546, 5.162, 0.335], [5.112, 10.337, 3.398], [4.284, 6.343, 8.573], [0.462, 10.062, 2.363], [7.372, 6.301, 8.874], [3.166, 0.878, 5.419], [3.444, 10.372, 9.615], [0.381, 4.659, 2.414], [0.352, 5.123, 4.931], [5.007, 6.701, 6.107], [7.325, 0.161, 5.097], [4.056, 4.327, 5.852], [0.079, 8.084, 3.971], [9.056, 0.674, 3.13], [2.615, 9.104, 4.767], [7.688, 7.821, 6.328], [4.831, 9.829, 6.632], [2.922, 0.022, 2.066], [9.109, 3.089, 3.96], [7.006, 9.563, 1.375], [8.596, 0.143, 10.066], [7.7, 3.938, 1.795], [1.762, 7.954, 10.214], [8.571, 5.927, 3.794], [9.978, 8.338, 0.575], [10.091, 2.366, 1.192], [7.481, 6.737, 1.196], [2.004, 5.389, 7.474], [3.317, 2.184, 8.318], [8.862, 2.134, 6.912], [6.595, 8.891, 9.338], [2.899, 8.247, 7.428], [10.326, 5.264, 10.2], [2.368, 7.572, 2.536], [6.695, 4.053, 6.792], [4.457, 7.618, 0.378], [5.335, 5.026, 1.249], [5.937, 4.92, 4.229], [10.513, 7.298, 6.459], [1.801, 2.109, 3.402], [0.244, 2.264, 8.841], [1.035, 2.789, 6.239], [1.963, 2.369, 0.283], [9.888, 8.711, 8.617], [10.384, 10.47, 5.337], [5.167, 3.358, 9.802], [5.732, 0.902, 10.313], [7.982, 3.17, 9.352], [4.935, 7.03, 3.215], [0.717, 0.045, 10.417], [4.408, 2.194, 1.833], [9.9, 4.677, 7.48]], "Sn": [[5.995, 3.041, 0.981], [3.666, 6.175, 1.72], [9.092, 7.442, 4.994], [3.494, 8.296, 9.361], [7.088, 10.558, 3.126], [1.844, 1.005, 9.026], [1.175, 1.101, 1.671], [3.855, 1.348, 3.584], [0.843, 4.064, 0.59], [6.807, 5.611, 2.617]], "Zn": [[1.24, 8.609, 1.338], [5.898, 8.429, 6.131], [3.973, 8.828, 3.258], [8.465, 8.235, 1.696], [8.045, 8.099, 8.258], [0.141, 7.056, 9.822], [2.712, 3.487, 6.905], [0.208, 9.237, 6.974], [8.875, 1.355, 5.164], [6.313, 7.185, 10.379], [4.187, 0.41, 0.737], [1.758, 4.1, 3.865], [6.141, 5.812, 7.47], [3.925, 4.8, 9.664], [5.738, 0.735, 6.008], [8.731, 4.97, 9.131], [1.238, 1.112, 5.325], [9.308, 1.94, 10.012]]}}, "run_times": ["melt and quench on the learned potential PET-MAD-S 1.6 (with VASP's single points, to correct its pressure), 6 runs (101 atoms): 2,052 to 4,662 s each on 16 vCPUs (AMD EPYC, Intel Xeon).", "r²SCAN+rVV10 relaxation in VASP, 6 runs (101 atoms): 604 to 1,335 s each on 16 vCPUs (AMD EPYC, Intel Xeon).", "r²SCAN response to a field in VASP, 4 runs (101 atoms): 1,795 to 3,575 s each on 16 vCPUs (AMD EPYC).", "r²SCAN+rVV10 force constants in VASP, 4 runs (101 atoms): 1,568 to 2,529 s each on 16 vCPUs (AMD EPYC, Intel Xeon).", "r²SCAN+rVV10 elastic constants in VASP, with no result: 2,791 s on 16 vCPUs (AMD EPYC).", "HSE06 levels in VASP, 4 runs (101 atoms): 233 to 358 s each on 16 vCPUs (AMD EPYC, Intel Xeon).", "r²SCAN optical spectrum in VASP, 4 runs (101 atoms): 992 to 1,572 s each on 16 vCPUs (AMD EPYC, Intel Xeon).", "r²SCAN+rVV10 elastic constants in VASP, 5 runs (101 atoms): 2,505 to 3,167 s each on 16 vCPUs (AMD EPYC).", "r²SCAN response to a field in VASP (again, by damped steps, as the Born charges had missed their sum rule) (101 atoms): 4,032 s on 16 vCPUs (Intel Xeon)."]}